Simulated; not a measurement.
{"formula": "Ca2Pt2Zn3Ga", "space_group": "Cm", "property": "Bader charges", "method": {"name": "r²SCAN, with Bader's analysis of the density", "program": "our DFT code", "known_error": "In our tests on over 100 crystals, our DFT code's and VASP's mean charges of an element differed by 0.01 e in the median, and by about 0.3 e at most, in perchlorates, where our DFT code's match a calculation with all the electrons."}, "notes": ["Sites are numbered by element in the order of the structure's list, and are given only where an element's atoms differ by 0.05 e or more.", "A Bader charge is not an oxidation state: in a salt it's usually smaller, and in an alloy it also counts how the atoms share the space.", "Our own script averages the atoms' charges, and gives any maximum of the density on a bond between two like atoms of a non-metal or metalloid to those atoms.", "Electrons between the atoms, as in an electride, count as an atom's unless the density has a maximum there.", "The values leave out spin–orbit coupling."], "structure": {"cell": {"a": 10.157, "b": 4.173, "c": 7.227, "beta": 90.94}, "sites": [["Ca", "2a", 0, 0, 0], ["Ca", "2a", 0.1343, 0, 0.5008], ["Pt", "2a", 0.2825, 0, 0.9889], ["Pt", "2a", 0.849, 0, 0.5065], ["Zn", "2a", 0.4107, 0, 0.3067], ["Zn", "2a", 0.4284, 0, 0.6893], ["Zn", "2a", 0.7252, 0, 0.1929], ["Ga", "2a", 0.7128, 0, 0.8053]], "relaxed_in": "r²SCAN", "starting_structure": "a calculated one from the Open Quantum Materials Database"}, "values": {"mean_charges_e": {"Ca": 1.4, "Pt": -1.49, "Zn": 0.03, "Ga": 0.09}, "charges_of_unlike_sites_e": {"Zn1": 0.01, "Zn2": 0.06, "Zn3": 0.03}, "mean_basin_volumes_Å3": {"Ca": 13.7, "Pt": 26.3, "Zn": 18.1, "Ga": 18.8}}, "ground_state": {"method": "r²SCAN", "program": "our DFT code", "energy_above_hull_meV_per_atom": 26, "magnetic_order": "none"}, "run_times": {"this_property": ["Our DFT code, r²SCAN single point with Bader charges (8 atoms, 576 k-points): 25 s on 16 vCPUs (AMD EPYC)."]}}